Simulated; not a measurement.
{"formula": "Ca2AuN", "space_group": "Cmcm", "property": "plasma frequency and Fermi velocity", "method": {"name": "r²SCAN", "program": "The DFT code and BoltzTraP2 26.3.1", "known_error": "In our tests on 28 metals, its plasma frequencies missed the measured ones by 13% in the median and were mostly too high, most of all in the magnets Fe and FeSn, at 1.7 and 2.6 times the measured."}, "caution": "Some of these results are doubtful; see the notes after them.", "values": {"plasma_frequency_eV": null, "rms_fermi_velocity_1e5_m_per_s": null, "resistivity_times_mean_free_path_1e-16_ohm_m2": null}, "structure": {"cell": {"a": 3.533, "b": 18.124, "c": 4.915}, "sites": [["Ca", "4c", 0, 0.1044, 0.25], ["Ca", "4c", 0, 0.2838, 0.25], ["Au", "4c", 0, 0.4596, 0.25], ["N", "4c", 0, 0.6932, 0.25]], "relaxed_in": "r²SCAN", "starting_structure": "a measured one from the Crystallography Open Database"}, "ground_state": {"method": "r²SCAN", "program": "dft", "energy_above_hull_meV_per_atom": 0, "magnetic_order": "none"}, "notes_on_the_results": {"notes": ["BoltzTraP2 interpolated the bands from 1573 irreducible k-points. The sums over the Fermi surface are at 300 K, without spin–orbit coupling. The plasma frequency is Drude's, unscreened. All electrons are taken to have one mean free path λ, which isn't calculated. Correlations that make electrons heavier are left out. The figures below failed a check, so they are only a guide, and aren't given as values.", "The plasma frequency is 1.89 eV along a, 1.48 along c and 0.32 along b, with a root mean square of 1.40. The root-mean-square velocity is 4.27 × 10⁵ m/s.", "The resistivity times λ is 65.2 × 10⁻¹⁶ Ω m² along a, 108 along c and 1300 along b, with a harmonic mean of 118. A product of over 999 isn't given as a value, since it is only rough, and the k-mesh's noise can make it far too low.", "These figures aren't settled: between the two densest k-meshes that were used, the lowest, the middle and the highest plasma frequency differ by 0.05, 0.23 and 0.23 eV, and their root mean square by 13%.", "These figures fail our check of the slopes at some points, where the interpolated ones are about 23% too shallow.", "The remaining notes are on the crystal's structure and ground state.", "The ground state's bands, in r²SCAN, touch or overlap only slightly, and that functional can close a real gap."]}, "run_times": {"this_property": ["r²SCAN single point with band energies (8 atoms, 189 k-points, bands at 96 k-points): 8 s on 4 vCPUs (AMD EPYC).", "r²SCAN single point with band energies, 6 runs (8 atoms, 189 k-points): from 5 s (bands at 320 k-points) to 42 s (bands at 1,573 k-points) on 16 vCPUs (AMD EPYC), summing to 99 s.", "BoltzTraP2, band interpolation and Boltzmann transport, 4 runs (8 atoms, 2 bands): from 3 s (96 irreducible k-points) to 11 s (1,573 irreducible k-points) on 4 vCPUs (Intel Xeon), summing to 20 s.", "Together these used 28 vCPU-minutes."]}}